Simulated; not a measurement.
{"material": "amorphous SiO₂/largely crystalline HfO₂ with an oxide layer of 75% Gd and 25% Ge", "family": "dipole layers between amorphous silica and largely crystalline hafnia", "design": {"dopant": "Ge", "codopant": "Gd", "share": 75}, "added_cations_1e14_per_cm2": {"Gd": 5.44, "Ge": 1.81}, "method": "Learned potentials made this structure. NEP89 quenched the two films, and PET-MAD relaxed them, and then, with every mass set to 25 u, melted the middle of the stack at 5000 K, held it at 3200 K for 4.5 ps, cooled it to 1400 K in 9 ps and then to 100 K, and relaxed it. r²SCAN in VASP at 420 eV (PAW, Γ point, dipole correction) then relaxed it for up to 12 steps, towards 0.12 eV/Å. Atoms tagged 0 stayed where the potentials put them, and those tagged 2 moved as one body. A threshold shift is the vacuum step of a blank, which is the same stack with a layer of HfO₂, less this stack's. The learned potential is poor for open 4f shells, so it melted Y in place of Gd, and only the DFT relaxation tells the two apart. There Gd is trivalent, with its 4f electrons held in the core, so their levels are left out of the gap. Our DFT code has no PAW file of Eu, Gd or Yb with 4f in the core, so VASP calculated these cells. The undoped ones are our DFT code's.", "check_against_measurements": "This method missed its check: for six elements, differences between mean shifts were 0.32 V off, where 0.25 was allowed and predicting no change gives 0.44. That supports a large change's direction, and not its size. The other quantities are unchecked. Measured with Gd alone, in other stacks: about −0.35 V from a cap of unknown dose, though +0.11 V without the gate's silicon overlayer (Caraveo-Frescas et al., Applied Physics Letters, 2012). No measured shift was compared for Ge.", "limits": "There is no silicon channel, gate metal or fixed charge, and the layer was put at the interface by hand. The potentials have no explicit long-range electrostatics. PET-MAD's energies favour large dipoles more than r²SCAN's do, so it probably exaggerates differences between layers. The slab's free faces can set its gap. The melt's height is fixed by an assumed volume for each oxide, which the added thickness mostly repeats.", "note": "This is one small glass. Its step scatters from glass to glass by 0.6 to 1.2 V, depending on the layer, so only the mean of many is a prediction. A state's shares are of its weight inside VASP's PAW spheres, and another division would give other shares.", "zero_of_the_shifts": "The blank only adds HfO₂ to HfO₂, which should shift nothing, yet its vacuum step lies 0.26 ± 0.05 V from that of the stack with no layer, for an unknown cause. So the zero of these shifts is unsure by about that much, and those from the blank were mostly more negative than the measured ones.", "threshold_shift_of_all_cells_V": {"mean": -0.382, "standard_error": 0.074, "cells": 127, "mean_from_the_stack_with_no_layer": -0.122}, "r2SCAN": {"vacuum_step_hafnia_less_silica_eV": -0.599, "slab_gap_eV": 3.939, "highest_filled_state_shares": {"O": 0.91, "Si": 0.0, "Hf": 0.09, "Ge": 0.0, "Gd": 0.0}, "lowest_empty_state_shares": {"O": 0.14, "Si": 0.0, "Hf": 0.84, "Ge": 0.01, "Gd": 0.0}, "threshold_shift_V": -1.076, "largest_force_left_eV_per_angstrom": 0.058, "dopants": {"Gd": {"effective_coordination_number": 5.44, "oxygen_bond_angstrom": 2.277, "share_of_its_oxygens_on_Si": 0.43, "share_of_its_oxygens_on_Hf": 0.57}, "Ge": {"effective_coordination_number": 3.97, "oxygen_bond_angstrom": 1.761, "share_of_its_oxygens_on_Si": 0.25, "share_of_its_oxygens_on_Hf": 0.62}}, "Si_O_Si_bridges": 43, "oxygens_on_one_Si": 10, "O_O_bonds": 0}, "structure_from_the_learned_potentials": {"cell_angstrom": [10.5, 10.5, 30.0], "elements": "O O O Si O O O Si Si Si O O O O Si O O O O O O O O O O Si Si O O O Si Si O Si O O Si O O O Si Si Si O Si O O Si O O O O O O O O Si O Si O O Si Si O Si O Si Si O Si O O O Hf O O Hf O O Hf O O O Hf O O Hf Hf Hf O O Hf Hf O O O Hf Hf O O O O O O O Hf O Hf Hf Hf O O O O O O O Hf O O Hf O O Hf O Hf O O O Hf Hf O Hf O O O O O O O O Hf Hf O O Ge O Gd Gd Ge O Gd O O O O O O Gd O O Gd O O Gd", "tags": "100111011010110110000010100110101110001000001010011100100010110000110111221221111112122221112211212222122111121212221111221121111111212112222121111111111111111111111", "positions_angstrom": [[9.293, 9.792, 11.706], [8.244, 7.063, 5.479], [1.873, 1.411, 7.298], [2.08, 4.629, 11.015], [10.268, 6.803, 13.777], [2.464, 6.052, 10.343], [1.326, 9.439, 7.567], [8.138, 6.332, 11.074], [10.195, 2.843, 9.912], [7.905, 9.722, 8.774], [8.423, 2.559, 15.452], [9.821, 8.393, 6.757], [7.669, 7.745, 11.725], [9.863, 0.946, 13.615], [4.308, 3.884, 6.687], [3.513, 8.968, 12.493], [5.892, 3.35, 10.608], [9.495, 9.501, 9.104], [7.973, 9.884, 5.563], [5.726, 4.216, 5.964], [7.394, 2.097, 5.831], [3.8, 10.243, 7.792], [10.207, 3.735, 13.849], [7.485, 3.846, 7.88], [7.616, 6.12, 9.576], [7.238, 3.66, 6.268], [0.405, 1.994, 7.047], [1.04, 3.676, 10.255], [7.324, 5.286, 11.98], [1.698, 5.361, 8.034], [4.804, 5.165, 14.278], [2.68, 9.256, 8.415], [3.472, 3.829, 10.931], [2.168, 9.223, 11.604], [10.001, 1.727, 11.04], [7.784, 0.582, 7.893], [1.443, 4.853, 6.503], [3.001, 4.612, 5.993], [5.298, 4.199, 13.07], [8.394, 4.509, 5.489], [8.338, 4.94, 8.738], [3.43, 1.327, 7.688], [1.965, 6.646, 8.973], [0.536, 7.417, 9.03], [7.727, 9.408, 11.641], [4.382, 4.26, 8.291], [9.053, 4.006, 9.857], [0.031, 8.687, 8.16], [7.431, 8.528, 7.736], [1.314, 0.014, 12.104], [2.482, 9.513, 10.027], [6.962, 9.849, 12.958], [0.649, 3.451, 6.41], [0.347, 5.81, 5.7], [7.118, 9.792, 10.175], [4.195, 2.248, 6.6], [9.213, 5.822, 6.015], [9.158, 5.789, 7.642], [6.518, 3.863, 12.079], [9.852, 1.128, 6.167], [4.288, 1.604, 16.121], [10.266, 0.541, 12.14], [8.248, 0.815, 6.34], [3.086, 7.684, 8.354], [8.273, 8.459, 6.32], [10.147, 2.132, 8.443], [0.426, 6.625, 12.324], [4.442, 3.332, 9.712], [3.798, 1.894, 9.16], [8.669, 3.578, 14.176], [1.192, 7.934, 11.802], [5.006, 6.734, 13.805], [9.081, 1.024, 22.245], [5.157, 9.861, 22.946], [2.569, 2.764, 20.061], [3.883, 2.718, 24.144], [5.356, 6.182, 22.634], [5.115, 2.445, 20.542], [9.305, 7.869, 21.738], [3.035, 4.789, 20.22], [9.907, 5.882, 20.317], [1.486, 4.833, 18.866], [10.343, 1.164, 17.943], [2.776, 7.744, 23.89], [2.53, 9.839, 20.225], [0.989, 4.394, 22.451], [5.25, 2.648, 22.603], [7.71, 0.982, 23.782], [0.319, 6.391, 22.433], [10.333, 9.806, 20.226], [7.852, 2.421, 19.471], [8.452, 1.997, 17.504], [2.536, 4.397, 23.753], [3.337, 9.699, 24.339], [8.88, 3.875, 21.996], [7.0, 6.907, 21.6], [10.418, 2.592, 22.71], [3.615, 1.061, 20.064], [5.956, 8.13, 23.435], [6.805, 5.969, 24.131], [3.743, 4.302, 22.108], [6.271, 4.367, 22.226], [1.8, 7.828, 18.824], [8.67, 9.503, 23.744], [1.082, 8.339, 22.981], [8.204, 7.006, 20.056], [7.3, 8.737, 19.192], [3.889, 10.275, 16.8], [9.193, 3.885, 20.0], [7.932, 7.603, 23.305], [8.973, 8.936, 14.985], [9.079, 2.651, 24.263], [6.653, 3.226, 17.409], [1.406, 2.727, 24.316], [1.507, 6.153, 24.194], [1.06, 0.736, 22.775], [2.468, 1.013, 18.313], [6.118, 3.586, 19.28], [0.592, 6.284, 16.396], [4.529, 6.182, 20.304], [10.168, 9.832, 22.182], [3.81, 7.772, 22.232], [8.826, 6.698, 18.106], [4.017, 3.484, 16.501], [6.094, 0.038, 24.521], [0.418, 6.483, 18.324], [5.07, 9.419, 20.833], [0.116, 2.65, 20.413], [4.451, 8.567, 18.344], [3.322, 7.916, 20.206], [1.164, 2.736, 18.432], [7.362, 5.144, 19.515], [7.843, 4.295, 23.629], [4.289, 4.12, 18.434], [6.374, 0.92, 22.217], [2.002, 6.42, 21.029], [2.052, 9.692, 16.568], [6.604, 2.734, 24.112], [9.235, 6.028, 23.641], [3.76, 0.922, 22.268], [3.962, 6.01, 24.152], [1.015, 9.907, 18.623], [2.636, 1.118, 23.914], [10.332, 8.668, 17.517], [1.449, 5.272, 12.404], [3.85, 8.122, 14.04], [3.354, 4.54, 14.688], [7.891, 7.224, 14.086], [1.199, 4.881, 14.853], [5.709, 9.448, 19.225], [7.117, 7.199, 16.034], [8.03, 0.453, 14.525], [8.13, 5.053, 14.675], [7.696, 0.309, 16.764], [5.132, 0.51, 18.599], [2.001, 3.414, 16.655], [9.735, 6.246, 11.273], [7.618, 2.971, 12.949], [7.539, 5.234, 16.77], [5.505, 4.828, 15.706], [4.533, 9.235, 15.202], [0.667, 8.352, 15.442], [9.663, 3.761, 17.945], [2.385, 7.338, 14.511], [8.223, 8.705, 17.1]]}, "structure_after_r2SCAN": {"cell_angstrom": [10.5, 10.5, 30.0], "elements": "O O O Si O O O Si Si Si O O O O Si O O O O O O O O O O Si Si O O O Si Si O Si O O Si O O O Si Si Si O Si O O Si O O O O O O O O Si O Si O O Si Si O Si O Si Si O Si O O O Hf O O Hf O O Hf O O O Hf O O Hf Hf Hf O O Hf Hf O O O Hf Hf O O O O O O O Hf O Hf Hf Hf O O O O O O O Hf O O Hf O O Hf O Hf O O O Hf Hf O Hf O O O O O O O O Hf Hf O O Ge O Gd Gd Ge O Gd O O O O O O Gd O O Gd O O Gd", "tags": "100111011010110110000010100110101110001000001010011100100010110000110111221221111112122221112211212222122111121212221111221121111111212112222121111111111111111111111", "positions_angstrom": [[8.977, 9.75, 11.722], [8.244, 7.063, 5.479], [1.873, 1.411, 7.298], [1.905, 4.642, 11.034], [9.811, 6.835, 13.643], [2.366, 6.057, 10.376], [1.326, 9.439, 7.567], [7.838, 6.364, 11.01], [10.083, 2.798, 9.928], [7.905, 9.722, 8.774], [7.883, 2.596, 15.493], [9.821, 8.393, 6.757], [7.282, 7.764, 11.617], [9.525, 0.867, 13.63], [4.308, 3.884, 6.687], [3.139, 8.996, 12.588], [5.72, 3.381, 10.646], [9.495, 9.501, 9.104], [7.973, 9.884, 5.563], [5.726, 4.216, 5.964], [7.394, 2.097, 5.831], [3.8, 10.243, 7.792], [9.728, 3.767, 13.885], [7.485, 3.846, 7.88], [7.421, 6.038, 9.502], [7.238, 3.66, 6.268], [0.405, 1.994, 7.047], [0.941, 3.586, 10.306], [7.068, 5.33, 11.986], [1.698, 5.361, 8.034], [4.26, 5.174, 14.26], [2.68, 9.256, 8.415], [3.311, 3.85, 10.906], [1.893, 9.237, 11.575], [9.714, 1.699, 11.031], [7.784, 0.582, 7.893], [1.443, 4.853, 6.503], [3.001, 4.612, 5.993], [4.97, 4.317, 13.076], [8.394, 4.509, 5.489], [8.338, 4.94, 8.738], [3.43, 1.327, 7.688], [1.965, 6.646, 8.973], [0.536, 7.417, 9.03], [7.401, 9.42, 11.578], [4.382, 4.26, 8.291], [9.009, 4.013, 9.864], [0.031, 8.687, 8.16], [7.431, 8.528, 7.736], [0.996, 0.018, 12.008], [2.387, 9.497, 10.029], [6.522, 9.936, 12.783], [0.649, 3.451, 6.41], [0.347, 5.81, 5.7], [6.976, 9.83, 10.066], [4.195, 2.248, 6.6], [9.213, 5.822, 6.015], [9.158, 5.789, 7.642], [6.209, 3.932, 12.124], [9.852, 1.128, 6.167], [3.498, 1.648, 16.126], [9.949, 0.51, 12.141], [8.248, 0.815, 6.34], [3.086, 7.684, 8.354], [8.273, 8.459, 6.32], [10.147, 2.132, 8.443], [0.085, 6.671, 12.24], [4.326, 3.358, 9.722], [3.798, 1.894, 9.16], [8.204, 3.621, 14.253], [0.914, 7.948, 11.737], [4.428, 6.752, 13.805], [8.084, 1.116, 22.209], [4.16, 9.953, 22.91], [1.657, 2.875, 19.979], [2.887, 2.81, 24.108], [4.36, 6.273, 22.597], [4.166, 2.55, 20.52], [8.306, 7.971, 21.707], [2.109, 4.897, 20.193], [8.964, 5.949, 20.339], [0.575, 4.929, 18.828], [9.514, 1.27, 17.939], [1.78, 7.836, 23.854], [1.618, 9.951, 20.185], [-0.008, 4.486, 22.414], [4.254, 2.74, 22.567], [6.714, 1.073, 23.746], [-0.678, 6.482, 22.397], [9.422, 9.877, 20.193], [6.998, 2.47, 19.454], [7.622, 2.037, 17.504], [1.54, 4.489, 23.717], [2.341, 9.791, 24.302], [7.876, 3.949, 21.952], [6.018, 6.969, 21.567], [9.422, 2.684, 22.674], [2.697, 1.17, 20.034], [4.959, 8.222, 23.399], [5.808, 6.061, 24.095], [2.746, 4.393, 22.072], [5.274, 4.459, 22.19], [0.917, 7.934, 18.8], [7.674, 9.594, 23.708], [0.086, 8.431, 22.944], [7.258, 7.054, 20.06], [6.394, 8.789, 19.176], [3.086, 10.349, 16.832], [8.322, 3.952, 19.989], [6.935, 7.695, 23.269], [8.274, 8.943, 14.922], [8.083, 2.743, 24.227], [5.79, 3.202, 17.373], [0.409, 2.819, 24.28], [0.51, 6.245, 24.158], [0.064, 0.827, 22.739], [1.611, 1.109, 18.278], [5.266, 3.586, 19.256], [-0.213, 6.377, 16.403], [3.562, 6.301, 20.248], [9.171, 9.923, 22.146], [2.814, 7.863, 22.196], [7.986, 6.819, 18.147], [3.36, 3.529, 16.489], [5.098, 0.13, 24.485], [-0.457, 6.602, 18.321], [4.132, 9.478, 20.832], [-0.78, 2.74, 20.428], [3.565, 8.684, 18.329], [2.387, 8.02, 20.187], [0.349, 2.855, 18.347], [6.461, 5.188, 19.442], [6.846, 4.387, 23.593], [3.478, 4.171, 18.416], [5.377, 1.012, 22.181], [1.038, 6.509, 20.988], [1.266, 9.781, 16.576], [5.608, 2.826, 24.076], [8.238, 6.119, 23.605], [2.764, 1.014, 22.232], [2.965, 6.101, 24.116], [0.132, 10.016, 18.614], [1.639, 1.21, 23.878], [9.504, 8.767, 17.471], [1.1, 5.31, 12.33], [3.29, 8.129, 14.141], [2.813, 4.488, 14.568], [7.292, 7.168, 14.007], [0.667, 5.025, 14.87], [4.822, 9.536, 19.246], [6.419, 7.187, 15.932], [7.537, 0.517, 14.426], [7.607, 5.067, 14.725], [6.92, 0.4, 16.653], [4.276, 0.618, 18.627], [1.322, 3.551, 16.652], [9.439, 6.348, 11.127], [7.226, 2.982, 13.004], [6.853, 5.246, 16.823], [4.857, 4.882, 15.736], [3.878, 9.263, 15.331], [-0.038, 8.431, 15.422], [8.767, 3.85, 17.927], [1.809, 7.349, 14.59], [7.371, 8.772, 17.044]]}, "run_times": ["melt and quench of 2 cells with the learned potential PET-MAD, 64 runs (165 atoms): 3,140 to 6,475 s each on 4 vCPUs (AMD EPYC, Intel Xeon).", "r²SCAN relaxation in VASP, 128 runs (165 atoms): 1,196 to 7,557 s each on 16 vCPUs (AMD EPYC, Intel Xeon).", "HSE06 single point in VASP, 4 runs (165 atoms): 1,632 to 2,377 s each on 16 vCPUs (AMD EPYC)."]}